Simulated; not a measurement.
{"formula": "CsLaCdO3", "space_group": "P2_1/m", "property": "electric field gradients and quadrupole couplings", "method": {"name": "r²SCAN", "program": "dft", "known_error": "In our tests on 74 crystals, 83 quadrupole couplings of various elements lay typically 10% from the measured ones, and within 25% four times in five, though small ones can be far off."}, "notes": ["The gradients are for atoms at rest. Vzz is the tensor's principal value of largest size. A coupling is the size of eQVzz/h, for the isotope's tabulated quadrupole moment Q (Stone, IAEA, INDC(NDS)-0833, 2021). A site's number counts its element's sites in the structure's order.", "The remaining notes are on the crystal's structure and ground state.", "The gap in r²SCAN is typically 20 to 30% too narrow, by our tests."], "structure": {"cell": {"a": 7.291, "b": 3.823, "c": 9.937, "beta": 107.53}, "sites": [["Cs", "2e", 0.157, 0.25, 0.1967], ["La", "2e", 0.3668, 0.25, 0.8444], ["Cd", "2e", 0.8268, 0.25, 0.4456], ["O", "2e", 0.0462, 0.25, 0.6419], ["O", "2e", 0.5673, 0.25, 0.2856], ["O", "2e", 0.6774, 0.25, 0.0115]], "relaxed_in": "r²SCAN", "starting_structure": "a calculated one from the Alexandria database"}, "values": {"sites": {"Cs": {"Vzz_1e21_V_per_m2": -15.7, "asymmetry": 0.26, "isotope": "133Cs", "quadrupole_coupling_size_MHz": 1.31, "highest_NQR_line_MHz": 0.278}, "La": {"Vzz_1e21_V_per_m2": 20.0, "asymmetry": 0.58, "Vzz_axis": "at 55° to its shortest bond (to O)", "isotope": "139La", "quadrupole_coupling_size_MHz": 99.6, "highest_NQR_line_MHz": 20.6}, "Cd": {"Vzz_1e21_V_per_m2": -23.5, "asymmetry": 0.32}, "O1": {"Vzz_1e21_V_per_m2": 4.14, "asymmetry": 0.31, "isotope": "17O", "quadrupole_coupling_size_MHz": 2.56, "highest_NQR_line_MHz": 0.756}, "O2": {"Vzz_1e21_V_per_m2": 7.69, "asymmetry": 0.05, "isotope": "17O", "quadrupole_coupling_size_MHz": 4.76, "highest_NQR_line_MHz": 1.43}, "O3": {"Vzz_1e21_V_per_m2": 1.15, "asymmetry": 0.2, "isotope": "17O", "quadrupole_coupling_size_MHz": 0.713, "highest_NQR_line_MHz": 0.212}}}, "ground_state": {"method": "r²SCAN", "program": "dft", "energy_above_hull_meV_per_atom": 76, "magnetic_order": "none"}, "run_times": {"this_property": ["r²SCAN single point with electric field gradients (12 atoms, 140 k-points): 22 s on 4 vCPUs (Intel Xeon)."]}}